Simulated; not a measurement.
{"material": "amorphous SiO₂/largely crystalline HfO₂ with an oxide layer of 75% Bi and 25% La", "family": "dipole layers between amorphous silica and largely crystalline hafnia", "design": {"dopant": "La", "codopant": "Bi", "share": 75}, "added_cations_1e14_per_cm2": {"Bi": 5.44, "La": 1.81}, "method": "Learned potentials made this structure. NEP89 quenched the two films, and PET-MAD relaxed them, and then, with every mass set to 25 u, melted the middle of the stack at 5000 K, held it at 3200 K for 4.5 ps, cooled it to 1400 K in 9 ps and then to 100 K, and relaxed it. r²SCAN at 500 eV (PAW, Γ point, dipole correction) then relaxed it for up to 12 steps, towards 0.12 eV/Å. Atoms tagged 0 stayed where the potentials put them, and those tagged 2 moved as one body. The undoped stacks' and crystalline oxides' values were calculated beforehand in the DFT code, with the same PAW files. A threshold shift is the vacuum step of a blank, which is the same stack with a layer of HfO₂, less this stack's.", "check_against_measurements": "This method missed its check: for six elements, differences between mean shifts were 0.32 V off, where 0.25 was allowed and predicting no change gives 0.44. That supports a large change's direction, and not its size. The other quantities are unchecked. No measured shift was compared for Bi.", "limits": "There is no silicon channel, gate metal or fixed charge, and the layer was put at the interface by hand. The potentials have no explicit long-range electrostatics. PET-MAD's energies favour large dipoles more than r²SCAN's do, so it probably exaggerates differences between layers. The slab's free faces can set its gap. The melt's height is fixed by an assumed volume for each oxide, which the added thickness mostly repeats.", "note": "This is one small glass. Its step scatters from glass to glass by 0.6 to 1.2 V, depending on the layer, so only the mean of many is a prediction. A state's shares are as the DFT code divides it among the atoms, and another division would give other shares.", "zero_of_the_shifts": "The blank only adds HfO₂ to HfO₂, which should shift nothing, yet its vacuum step lies 0.26 ± 0.05 V from that of the stack with no layer, for an unknown cause. So the zero of these shifts is unsure by about that much, and those from the blank were mostly more negative than the measured ones.", "threshold_shift_of_all_cells_V": {"mean": -0.705, "standard_error": 0.06, "cells": 126, "mean_from_the_stack_with_no_layer": -0.448}, "r2SCAN": {"vacuum_step_hafnia_less_silica_eV": -0.686, "slab_gap_eV": 3.161, "highest_filled_state_shares": {"O": 0.88, "Si": 0.0, "Hf": 0.03, "Bi": 0.09, "La": 0.0}, "lowest_empty_state_shares": {"O": 0.43, "Si": 0.01, "Hf": 0.07, "Bi": 0.49, "La": 0.01}, "threshold_shift_V": -1.22, "largest_force_left_eV_per_angstrom": 0.379, "dopants": {"Bi": {"effective_coordination_number": 3.52, "oxygen_bond_angstrom": 2.21, "share_of_its_oxygens_on_Si": 0.25, "share_of_its_oxygens_on_Hf": 0.8}, "La": {"effective_coordination_number": 4.23, "oxygen_bond_angstrom": 2.361, "share_of_its_oxygens_on_Si": 0.56, "share_of_its_oxygens_on_Hf": 0.44}}, "Si_O_Si_bridges": 43, "oxygens_on_one_Si": 10, "O_O_bonds": 0}, "structure_from_the_learned_potentials": {"cell_angstrom": [10.5, 10.5, 30.0], "elements": "O O O O O Si O Si O O O O Si O Si O Si O Si O O O O Si O Si Si Si O Si O O O Si O Si Si O Si Si O O Si O O Si O Si O O O O O O O Si Si O O O O Si O O O O O O Si O O Si O Hf O O O O Hf Hf O O Hf O O Hf O O Hf O Hf O O O O O Hf O Hf O O O O O O O Hf O O O Hf Hf Hf O O Hf O Hf Hf O O O Hf Hf Hf O O O O O O Hf Hf Hf O O Hf O O O O O O Hf Bi Bi Bi La O O O O Bi O O O O O O Bi O O Bi La", "tags": "00010111010101100110000000010110111000000010110111001100010111111011110112222121121122112121222212112222122121122112121222111122211211121111121211111111111111111111", "positions_angstrom": [[1.98, 3.914, 8.099], [7.871, 2.614, 8.217], [5.545, 5.747, 6.721], [5.29, 8.524, 10.639], [4.013, 0.08, 6.141], [1.84, 2.92, 11.006], [3.862, 5.662, 10.502], [9.012, 3.262, 16.211], [9.98, 6.447, 5.339], [9.609, 5.31, 12.56], [4.756, 4.007, 8.489], [6.97, 0.514, 12.026], [0.583, 4.335, 8.829], [7.406, 9.682, 9.745], [4.109, 9.143, 11.546], [0.914, 9.46, 9.079], [7.845, 2.907, 6.602], [9.184, 1.674, 16.483], [1.974, 0.154, 9.675], [8.814, 4.104, 6.081], [8.344, 1.584, 5.766], [6.611, 7.559, 8.398], [1.002, 4.284, 5.685], [5.262, 9.753, 6.757], [1.362, 9.98, 6.565], [8.335, 0.04, 6.289], [10.143, 5.045, 6.18], [8.825, 4.982, 13.987], [5.351, 8.254, 6.134], [6.364, 5.134, 12.208], [1.604, 2.831, 12.566], [2.798, 0.661, 8.393], [9.811, 6.44, 10.295], [8.11, 10.464, 10.997], [7.078, 9.617, 14.188], [9.176, 7.733, 5.978], [5.084, 4.227, 6.919], [10.095, 8.07, 7.274], [2.203, 3.553, 6.511], [0.196, 9.522, 7.63], [6.27, 3.27, 6.351], [4.989, 9.603, 8.344], [6.098, 0.163, 13.347], [9.394, 0.018, 7.544], [8.751, 1.321, 10.385], [4.465, 4.175, 10.096], [2.123, 1.965, 6.206], [3.676, 6.214, 12.04], [9.469, 3.597, 14.653], [5.755, 4.053, 11.129], [6.756, 10.362, 6.628], [8.835, 9.25, 5.36], [3.288, 7.817, 12.028], [4.712, 9.976, 12.788], [10.26, 2.956, 9.001], [2.582, 0.539, 6.793], [6.294, 7.138, 6.851], [2.942, 9.926, 10.749], [7.734, 7.048, 6.17], [5.096, 5.972, 12.809], [8.492, 3.978, 10.478], [8.843, 5.451, 11.059], [7.379, 6.105, 11.382], [2.356, 5.686, 12.769], [1.355, 1.454, 10.389], [10.331, 5.324, 7.782], [3.418, 3.045, 10.569], [1.129, 4.346, 10.399], [8.789, 2.68, 9.543], [7.277, 4.626, 13.475], [3.7, 4.014, 6.103], [6.109, 8.838, 9.284], [3.673, 9.669, 18.841], [1.728, 7.269, 23.133], [5.225, 0.586, 24.661], [10.477, 0.9, 22.834], [5.224, 3.393, 24.599], [6.764, 6.564, 16.075], [8.728, 2.019, 23.128], [5.326, 0.594, 19.066], [7.442, 3.703, 16.401], [1.725, 0.586, 24.656], [3.568, 3.262, 20.428], [3.342, 0.457, 16.283], [5.229, 8.646, 24.607], [5.228, 7.27, 23.137], [3.828, 7.011, 17.679], [8.763, 7.373, 20.915], [3.478, 9.935, 24.232], [1.675, 7.432, 20.882], [10.479, 9.937, 24.23], [7.957, 4.619, 19.508], [3.477, 0.901, 22.841], [8.728, 5.834, 24.658], [5.222, 5.833, 24.66], [6.981, 8.678, 22.656], [10.495, 7.34, 16.168], [10.477, 6.153, 22.839], [3.324, 8.956, 16.791], [5.15, 7.306, 20.965], [1.726, 5.833, 24.654], [3.477, 6.153, 22.838], [1.724, 3.394, 24.593], [6.976, 6.154, 22.845], [10.329, 2.13, 18.964], [3.47, 3.423, 22.643], [10.474, 4.682, 24.223], [2.949, 4.747, 19.172], [10.477, 8.674, 22.652], [1.906, 3.185, 16.794], [10.393, 3.317, 20.527], [3.473, 4.683, 24.225], [5.226, 2.019, 23.132], [8.682, 2.35, 21.06], [3.724, 1.995, 18.819], [6.978, 9.936, 24.237], [5.199, 1.953, 20.924], [1.726, 2.018, 23.125], [6.937, 8.084, 20.507], [1.73, 8.644, 24.602], [8.726, 3.395, 24.597], [10.472, 3.424, 22.64], [1.23, 4.884, 17.809], [4.841, 6.085, 16.118], [10.434, 7.259, 19.652], [6.708, 9.867, 19.802], [6.975, 3.427, 22.646], [6.977, 0.904, 22.847], [8.729, 8.646, 24.61], [6.971, 2.002, 18.944], [5.804, 1.476, 14.226], [6.975, 4.684, 24.229], [6.924, 3.306, 20.497], [4.693, 6.087, 19.284], [0.116, 8.204, 13.889], [8.732, 0.587, 24.658], [7.712, 5.518, 17.716], [1.72, 2.49, 20.951], [5.212, 4.508, 20.509], [9.106, 7.016, 17.856], [4.256, 4.414, 15.214], [3.486, 8.677, 22.651], [5.54, 5.002, 17.749], [8.728, 7.272, 23.138], [2.005, 1.296, 17.659], [5.47, 2.422, 16.081], [2.089, 9.473, 20.554], [0.653, 7.343, 11.912], [5.936, 0.411, 17.197], [9.177, 9.55, 11.812], [9.068, 8.948, 15.909], [9.704, 4.32, 17.252], [9.501, 9.957, 14.038], [6.585, 6.987, 18.868], [0.261, 5.075, 19.715], [1.25, 5.662, 15.879], [0.313, 9.232, 19.399], [1.507, 8.708, 16.234], [9.132, 6.152, 15.019], [8.777, 0.837, 18.429], [1.057, 6.867, 18.017], [4.587, 8.095, 15.501], [6.913, 8.76, 16.229], [2.04, 3.984, 14.446]]}, "structure_after_r2SCAN": {"cell_angstrom": [10.5, 10.5, 30.0], "elements": "O O O O O Si O Si O O O O Si O Si O Si O Si O O O O Si O Si Si Si O Si O O O Si O Si Si O Si Si O O Si O O Si O Si O O O O O O O Si Si O O O O Si O O O O O O Si O O Si O Hf O O O O Hf Hf O O Hf O O Hf O O Hf O Hf O O O O O Hf O Hf O O O O O O O Hf O O O Hf Hf Hf O O Hf O Hf Hf O O O Hf Hf Hf O O O O O O Hf Hf Hf O O Hf O O O O O O Hf Bi Bi Bi La O O O O Bi O O O O O O Bi O O Bi La", "tags": "00010111010101100110000000010110111000000010110111001100010111111011110112222121121122112121222212112222122121122112121222111122211211121111121211111111111111111111", "positions_angstrom": [[1.98, 3.914, 8.099], [7.871, 2.614, 8.217], [5.545, 5.747, 6.721], [5.164, 8.389, 10.584], [4.013, 0.08, 6.141], [1.741, 2.834, 10.905], [3.581, 5.552, 10.472], [8.293, 2.875, 16.055], [9.98, 6.447, 5.339], [9.294, 5.129, 12.691], [4.756, 4.007, 8.489], [6.838, 0.535, 12.036], [0.583, 4.335, 8.829], [7.315, 9.671, 9.81], [3.977, 9.022, 11.476], [0.914, 9.46, 9.079], [7.845, 2.907, 6.602], [8.443, 1.278, 16.252], [1.951, 0.142, 9.646], [8.814, 4.104, 6.081], [8.344, 1.584, 5.766], [6.611, 7.559, 8.398], [1.002, 4.284, 5.685], [5.262, 9.753, 6.757], [1.362, 9.98, 6.565], [8.335, 0.04, 6.289], [10.143, 5.045, 6.18], [8.335, 4.793, 14.002], [5.351, 8.254, 6.134], [6.051, 5.089, 12.172], [1.492, 2.653, 12.45], [2.798, 0.661, 8.393], [9.631, 6.447, 10.499], [8.019, 10.501, 11.034], [6.808, 9.523, 14.112], [9.176, 7.733, 5.978], [5.084, 4.227, 6.919], [10.095, 8.07, 7.274], [2.203, 3.553, 6.511], [0.196, 9.522, 7.63], [6.27, 3.27, 6.351], [4.989, 9.603, 8.344], [5.878, 0.129, 13.28], [9.394, 0.018, 7.544], [8.666, 1.346, 10.4], [4.291, 4.12, 10.042], [2.123, 1.965, 6.206], [3.322, 6.136, 11.99], [8.914, 3.342, 14.586], [5.555, 4.013, 11.066], [6.756, 10.362, 6.628], [8.835, 9.25, 5.36], [3.035, 7.758, 11.887], [4.572, 9.813, 12.736], [10.26, 2.956, 9.001], [2.582, 0.539, 6.793], [6.294, 7.138, 6.851], [2.916, 9.955, 10.72], [7.734, 7.048, 6.17], [4.752, 5.893, 12.766], [8.401, 3.99, 10.436], [8.642, 5.407, 11.17], [7.157, 6.05, 11.449], [2.01, 5.704, 12.785], [1.212, 1.392, 10.298], [10.331, 5.324, 7.782], [3.303, 2.916, 10.446], [1.081, 4.319, 10.4], [8.774, 2.689, 9.543], [6.84, 4.454, 13.434], [3.7, 4.014, 6.103], [6.058, 8.804, 9.302], [2.629, 9.239, 18.696], [0.677, 6.702, 22.832], [4.174, 0.019, 24.36], [9.426, 0.332, 22.533], [4.174, 2.826, 24.298], [6.008, 6.074, 15.917], [7.678, 1.452, 22.827], [4.34, 0.044, 18.863], [6.727, 3.346, 16.175], [0.674, 0.019, 24.355], [2.56, 2.747, 20.152], [2.585, 0.181, 15.98], [4.178, 8.079, 24.306], [4.178, 6.703, 22.836], [3.106, 6.618, 17.39], [7.714, 6.82, 20.681], [2.428, 9.367, 23.931], [0.68, 7.001, 20.641], [9.428, 9.369, 23.929], [7.132, 3.955, 19.28], [2.426, 0.333, 22.54], [7.677, 5.266, 24.357], [4.172, 5.265, 24.359], [5.931, 8.111, 22.354], [9.84, 7.192, 16.154], [9.426, 5.585, 22.537], [2.785, 8.697, 16.597], [4.138, 6.765, 20.656], [0.675, 5.265, 24.353], [2.426, 5.586, 22.537], [0.673, 2.826, 24.292], [5.926, 5.587, 22.544], [9.415, 1.575, 18.724], [2.42, 2.855, 22.342], [9.424, 4.115, 23.922], [2.048, 4.321, 18.937], [9.426, 8.106, 22.351], [1.059, 2.909, 16.527], [9.314, 2.858, 20.211], [2.423, 4.116, 23.923], [4.175, 1.451, 22.83], [7.654, 1.721, 20.738], [2.753, 1.524, 18.541], [5.928, 9.369, 23.935], [4.169, 1.385, 20.65], [0.675, 1.451, 22.824], [5.921, 7.591, 20.274], [0.68, 8.077, 24.301], [7.675, 2.827, 24.296], [9.422, 2.857, 22.339], [0.408, 4.577, 17.636], [4.099, 5.735, 15.835], [9.432, 6.798, 19.524], [5.734, 9.407, 19.679], [5.925, 2.86, 22.344], [5.927, 0.336, 22.546], [7.678, 8.078, 24.309], [5.889, 1.412, 18.502], [5.469, 1.366, 14.195], [5.925, 4.116, 23.928], [5.935, 2.664, 20.144], [3.81, 5.55, 18.993], [-0.637, 7.992, 14.011], [7.681, 0.02, 24.357], [6.938, 5.081, 17.54], [0.683, 2.046, 20.636], [4.288, 3.926, 20.172], [8.242, 6.62, 17.756], [3.609, 3.971, 14.943], [2.435, 8.109, 22.35], [4.684, 4.474, 17.427], [7.678, 6.705, 22.837], [1.12, 0.932, 17.226], [4.698, 2.361, 15.929], [1.028, 9.057, 20.291], [0.282, 7.64, 11.999], [4.74, -0.817, 17.091], [9.101, 9.616, 11.844], [8.56, 8.95, 16.2], [8.928, 3.916, 17.137], [9.014, 9.905, 14.309], [5.716, 6.425, 18.657], [-0.648, 4.642, 19.518], [0.564, 5.479, 15.783], [-0.828, 8.836, 19.214], [0.928, 8.439, 16.133], [8.459, 5.942, 15.084], [8.006, 0.188, 18.166], [0.218, 6.558, 17.949], [4.02, 7.747, 15.246], [6.173, 8.316, 15.969], [1.228, 3.885, 14.253]]}, "run_times": ["melt and quench of 2 cells with the learned potential PET-MAD, 64 runs (164 atoms): 2,636 to 8,797 s each on 4 vCPUs (AMD EPYC, Intel Xeon).", "r²SCAN relaxation, 127 runs (164 atoms): 116 to 1,249 s each on 16 vCPUs (AMD EPYC, Intel Xeon).", "HSE06 single point, 4 runs (164 atoms): 659 to 1,110 s each on 16 vCPUs (Intel Xeon)."]}